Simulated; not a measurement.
{"formula": "ZnCoPdO4", "space_group": "Imma", "property": "surface energy and band edges", "of": {"face": "(1 0 1)", "terminations": ["Co, with Zn at 0.57 Å beneath it as cut", "Zn, with 3 O at 0.58 Å beneath it as cut"]}, "method": {"name": "r²SCAN on a slab, with HSE06 for the band edges that are marked so", "program": "dft", "known_error": "Magnets with a gap are untested, and on ten faces of other crystals ionisation energies were on average 0.8 eV too low in r²SCAN and 0.4 eV off in HSE06, and up to 1.7 and 1.1 too low."}, "notes": ["The slab was started in the crystal's magnetic order, and no other was tried at the face.", "The band edges given are the crystal's own.", "The surface stress is rough: in our test on one face of a metal, it went from 0.8 to 1.9 N/m with the mesh and the thickness.", "The moments are sizes, for each element's outermost atoms, however deep those lie. Each is within a sphere whose radius is about 0.4 of its atom's shortest bond, so a change in that bond at the face changes the value by that alone.", "The cut breaks 9.8 Co–O (1.91 to 1.93 Å) and 6.5 Zn–O (2.00 Å) bonds per nm², for the two new faces together.", "The slab's two sides differ, so its energy and stress are their means, and any pair of numbers is in the order of the terminations.", "The slab's atoms weren't shaken in DFT, so any distortion that orders the orbitals at the face may have been missed. In our tests with a U on six faces whose ions have a choice of orbitals, shaking lowered two surface energies, by 12 and 23%.", "The slab is bare and stoichiometric. A learned potential (PET-OMat) chose its cut and starting positions, from which r²SCAN relaxed it, with its middle held. A reconstruction may have been missed.", "The remaining notes are on the crystal's structure and ground state.", "r²SCAN can choose the wrong magnetic order, or give one to a crystal that really has none."], "caution": "Some of these results are doubtful; see the notes after them.", "structure": {"cell": {"a": 5.749, "b": 5.835, "c": 8.75}, "sites": [["Zn", "4e", 0, 0.25, 0.6185], ["Co", "4c", 0.25, 0.25, 0.25], ["Pd", "4a", 0, 0, 0], ["O", "8h", 0, 0.0302, 0.2563], ["O", "8i", 0.2384, 0.25, 0.0323]], "relaxed_in": "r²SCAN", "starting_structure": "a calculated one from the Alexandria database", "slab": {"atoms": 140, "thickness_A": 24.0, "surface_cell": {"a": 5.83, "b": 10.47, "gamma": 90.0}}}, "values": {"mean_surface_energy_J_per_m2": 1.36, "ionisation_energy_eV": [3.3, 5.73], "electron_affinity_eV": [2.98, 5.41], "ionisation_energy_hse06_eV": [3.69, 6.77], "electron_affinity_hse06_eV": [2.0, 5.07], "work_function_eV": [2.89, 5.32], "mean_tensile_surface_stress_averaged_over_directions_N_per_m": -1.2, "outer_atoms_move_out_from_slab_middle_A": [{"Co": -0.1}, {"Zn": -0.63}], "moment_within_spheres_of_topmost_atoms_μB": [{"Pd": 0.57}, {"Pd": 0.0}], "their_moment_within_spheres_in_the_crystal_μB": [{"Pd": 0.5}, {"Pd": 0.5}]}, "ground_state": {"method": "r²SCAN", "program": "dft", "energy_above_hull_meV_per_atom": 101, "magnetic_order": "antiferromagnetic"}, "notes_on_the_results": {"notes": ["Those differ slightly, which adds to the error of any difference between the runs, and can by itself fail a check.", "Relaxed in a learned potential, the crystal itself gains a little by distorting, which may have lowered this surface energy by up to 0.06 J/m².", "The slab has no gap. That may be because its faces have states of their own or charge passes between them, but also because its d or f electrons have filled other orbitals than in the crystal, so all its values are doubtful.", "The band edges in HSE06 rest on its gap for the crystal, of 1.69 eV. If this gap lies between the filled and the empty d levels of Co, HSE06 may overstate it, since in pyrite it sets such levels over 1 eV farther apart than GW does (Zhang and Jiang, 2021, Front. Chem. 9, 747972).", "HSE06 was run on a mesh that is coarse for a slab with no gap, so its band edges are less sure.", "HSE06 changes the step in potential across the face by 0.6 eV, far more than usual, so its band edges are less sure.", "In r²SCAN+U (U = 2.3 eV on Co) the crystal has a gap of 0.27 eV. Here it's relaxed and cut without the U, which our slabs keep only for closed shells, or for magnets with a clear gap. The slab's d or f electrons may still have settled in other orbitals than the crystal's, which isn't checked directly.", "Another cut of this face gives 1.3 J/m².", "The remaining notes are on the crystal's structure and ground state.", "Without a U, the gap in r²SCAN of a compound with moments on an open d shell can be several times too narrow."]}, "run_times": {"this_property": ["The learned potential PET-OMat, first guess at the structure, which DFT may not use (28 atoms): 9 s on 4 vCPUs (AMD EPYC).", "The learned potential PET-OMat, screening and relaxations of candidate slabs, 4 runs: from 2.6 min (at most 96 atoms, 1 face) to 9.2 min (at most 197 atoms, 6 faces) on 16 vCPUs (AMD EPYC), summing to 20 min.", "r²SCAN single point, 22 runs (spin-polarised): from 20 s (28 atoms, 105 k-points) to 24 min (140 atoms, 15 k-points, cell with vacuum) on 16 vCPUs (AMD EPYC), summing to 2.8 h.", "r²SCAN single point, 5 runs (140 atoms, spin-polarised, cell with vacuum): from 16 min (60 k-points) to 54 min (49 k-points) on 32 vCPUs, summing to 2.3 h.", "r²SCAN relaxation in a fixed cell, with its SCF unconverged, 2 runs (84 atoms, 9 k-points, spin-polarised, cell with vacuum): 20 to 26 min each on 16 vCPUs (AMD EPYC).", "r²SCAN relaxation in a fixed cell (84 atoms, 9 k-points, spin-polarised, cell with vacuum, 13 steps): 3.5 h on 32 vCPUs (AMD EPYC).", "r²SCAN relaxation in a fixed cell (84 atoms, 12 k-points, spin-polarised, cell with vacuum, 6 steps): 58 min on 16 vCPUs (AMD EPYC).", "r²SCAN relaxation in a fixed cell, 9 runs (spin-polarised, cell with vacuum): from 3.5 min (84 atoms, 12 k-points, 6 steps) to 18 min (140 atoms, 9 k-points, 11 steps) on 16 vCPUs (AMD EPYC), summing to 78 min.", "r²SCAN relaxation in a fixed cell, 2 runs (140 atoms, 28 k-points, spin-polarised, cell with vacuum): 12 min (6 steps) and 28 min (12 steps) on 32 vCPUs (AMD EPYC).", "r²SCAN single point with band energies, 3 runs (spin-polarised): from 16 s (28 atoms, 64 k-points, bands at 1 k-point) to 22 min (140 atoms, 16 k-points, bands at 20 k-points, cell with vacuum) on 16 vCPUs (AMD EPYC), summing to 36 min.", "r²SCAN single point with band energies (28 atoms, 24 k-points, bands at 1 k-point, spin-polarised): 17 s on 4 vCPUs (AMD EPYC).", "HSE06 single point with band energies (28 atoms, 24 k-points, bands at 3 k-points, spin-polarised): 55 s on 16 vCPUs (AMD EPYC).", "HSE06 single point, 2 runs (84 atoms, spin-polarised, cell with vacuum): 14 min (4 k-points) and 20 min (6 k-points) on 16 vCPUs (AMD EPYC).", "HSE06 single point, 3 runs (84 atoms, 8 k-points, spin-polarised, cell with vacuum): 16 to 24 min each on 32 vCPUs (AMD EPYC), summing to 62 min.", "r²SCAN relaxation in a fixed cell, unfinished (84 atoms, 9 k-points, spin-polarised, cell with vacuum): 5.0 h on 32 vCPUs (AMD EPYC).", "Together these used 521 vCPU-hours.", "These runs were for 6 cuts of its faces together."]}}